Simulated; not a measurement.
{"formula": "KLi2UBr6", "space_group": "C2/c", "property": "electric field gradients and quadrupole couplings", "method": {"name": "r²SCAN+U (U = 1 eV on uranium)", "program": "dft", "known_error": "In our tests on 74 crystals, none a known magnet or with a U, 83 quadrupole couplings lay typically 10% from the measured ones, but small ones can be far off, and in four salts with nearly degenerate d orbitals Fe's Mössbauer splittings were mostly 1.6 to 3 times too large."}, "notes": ["The gradients are for atoms at rest. Vzz is the tensor's principal value of largest size. A coupling is the size of eQVzz/h, for the isotope's tabulated quadrupole moment Q (Stone, IAEA, INDC(NDS)-0833, 2021). A site's number counts its element's sites in the structure's order.", "Spin–orbit coupling is left out, which can move the gradients at and beside U. In our tests it moved some heavy elements' by next to nothing, and Bi's in Bi₂Se₃ by over half.", "The gradients are those of the magnetic state, whose order, uneven filling of the orbitals or slight distortion can give a site a gradient or an asymmetry that the structure's symmetry forbids. Where it makes a site's atoms differ, the largest is given. An NQR line leaves out the hyperfine field of that order, which would split it.", "The remaining notes are on the crystal's structure and ground state.", "The ground state's moments on uranium are the spins alone, without the orbital moments that spin–orbit coupling brings. The real moments on uranium, and their order, may be quite different, or they may vanish.", "In our tests on UO₂, CeO₂ and CeF₃, the gap in r²SCAN+U was about 1 to 3 eV too narrow (against the measured gaps in Chen and Kaltsoyannis, J. Phys. Chem. C 126, 11426, 2022; Lukens et al., Chemical Science, 2023; and Itoh et al., Journal of Luminescence, 2009).", "With spin–orbit coupling a gap in r²SCAN+U is usually too narrow, so it needn't be nearer the real one than the gap without.", "r²SCAN+U can choose the wrong magnetic order, or give one to a crystal that really has none."], "caution": "Some of these results are doubtful; see the notes after them.", "values": {"sites": {"K": {"Vzz_1e21_V_per_m2": 0.94, "asymmetry": 0.79, "isotope": "39K", "quadrupole_coupling_size_MHz": 1.37, "highest_NQR_line_MHz": 0.752}, "Li": {"Vzz_1e21_V_per_m2": -0.014, "asymmetry": 0.95, "isotope": "7Li", "quadrupole_coupling_size_MHz": 0.014, "highest_NQR_line_MHz": 0.008}, "U": {"Vzz_1e21_V_per_m2": null}, "Br1": {"Vzz_1e21_V_per_m2": -7.35, "asymmetry": 0.3, "Vzz_axis": "at 86° to its shortest bond (to Li)", "isotope": "79Br", "quadrupole_coupling_size_MHz": 54.9, "highest_NQR_line_MHz": 27.8}, "Br2": {"Vzz_1e21_V_per_m2": 8.35, "asymmetry": 0.45, "Vzz_axis": "at 38° to its shortest bond (to Li)", "isotope": "79Br", "quadrupole_coupling_size_MHz": 62.3, "highest_NQR_line_MHz": 32.2}, "Br3": {"Vzz_1e21_V_per_m2": -10.4, "asymmetry": 0.85, "Vzz_axis": "at 90° to its shortest bond (to Li)", "isotope": "79Br", "quadrupole_coupling_size_MHz": 77.7, "highest_NQR_line_MHz": 43.3}}}, "structure": {"cell": {"a": 14.973, "b": 13.137, "c": 8.187, "beta": 114.97}, "sites": [["K", "4e", 0, 0.0929, 0.25], ["Li", "8f", 0.1984, 0.4287, 0.1227], ["U", "4e", 0, 0.728, 0.25], ["Br", "8f", 0.1064, 0.2734, 0.1392], ["Br", "8f", 0.1181, 0.1047, 0.6953], ["Br", "8f", 0.1482, 0.4273, 0.7817]], "relaxed_in": "r²SCAN+U (U = 1 eV on uranium)", "starting_structure": "a calculated one from the Alexandria database"}, "ground_state": {"method": "r²SCAN+U", "program": "dft", "energy_above_hull_meV_per_atom": 55, "magnetic_order": "ferromagnetic", "kind_of_order_is_decided_in_this_method": false}, "notes_on_the_results": {"notes": ["In 10²¹ V/m², Vzz comes out as −12.8 (asymmetry 0.38) at U. That isn't given as a value, since the f shell may be partly filled, and this calculation can't be relied on for which of its orbitals are filled.", "By Löwdin's projections, Br1's p orbital along the axis of Vzz holds 1.89 electrons, and the two across it 1.83 each on average; Br2's p orbital along the axis of Vzz holds 1.80 electrons, and the two across it 1.90 each on average; Br3's p orbital along the axis of Vzz holds 1.91 electrons, and the two across it 1.83 each on average. These counts move charge from anions to cations, so they compare only between sites with like neighbours, and to about 0.03 electron. In our tests an imbalance of under 0.2 electron followed the gradient poorly.", "Where the asymmetry is near 1, Vzz's sign and axis say little.", "The remaining notes are on the crystal's structure and ground state.", "The magnetic order is undecided, since the lowest states are too close to rank with confidence.", "The electrons with a U may settle in several states, and this is the lowest that a search found in this cell."]}, "run_times": {"this_property": ["r²SCAN+U single point with electric field gradients (20 atoms, 60 k-points, spin-polarised): 87 s on 16 vCPUs (Intel Xeon).", "r²SCAN+U single point (20 atoms, 60 k-points, spin-polarised): 76 s on 16 vCPUs (Intel Xeon).", "Together these used 43 vCPU-minutes."]}}